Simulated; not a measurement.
{"formula": "K3AmO4", "space_group": "P2/c", "property": "band gap", "method": {"name": "HSE06, without phonons or spin–orbit coupling", "program": "our DFT code", "known_error": "We have no test on such magnets, and in our tests on four magnetic dioxides of actinides HSE06 missed the measured gap by 0.3 eV on average."}, "notes": ["The least direct gap is taken within one spin.", "With americium this gap may depend on the code: in our one test, of its diiodide, VASP's was 0.4 eV narrower than our DFT code's.", "HSE06's band edges were sought on its k-mesh, at points where the ground state's bands lie at or near their edges, and where its own levels pointed to a narrower gap. So a place that symmetry doesn't fix is usually taken from those bands, and is only rough.", "Spin–orbit coupling, which is left out, splits a partly filled f shell, and may change this gap markedly.", "Coordinates of k are in the reciprocal axes of the conventional cell.", "The remaining notes are on the crystal's structure and ground state.", "Nearly all the compounds of Am from which the hull is built are copies of like elements' compounds, so a missing competing phase is likelier than usual.", "A partly filled 5f shell has several states in r²SCAN, and a calculation can end in one that is up to 0.1 eV per atom above the lowest, with another gap and another ranking of the magnetic orders. In our tests against measurement, r²SCAN bound trivalent americium too weakly, by about 0.8 eV for each Am atom, and tetravalent by 0.4. So it can make americium divalent where it really isn't.", "r²SCAN puts the filled 5f levels of americium too high and the empty ones too low, so the real gap may be much wider than r²SCAN's, as it was by 1.5 to 2 eV in our tests of three dioxides.", "r²SCAN can choose the wrong magnetic order, or give one to a crystal that really has none."], "caution": "The crystal's structure or ground state is in some doubt; see the notes after the results.", "values": {"band_gap_eV": 2.07, "gap_type": "indirect", "valence_top_at": "near k = (0.44, 0, −0.48)", "conduction_bottom_at": "zone-boundary point k = (0.5, 0, 0)", "least_direct_gap_eV": 2.29, "least_direct_gap_at": "near k = (0.25, 0, −0.25)", "band_gap_with_spin_orbit_eV": null}, "structure": {"cell": {"a": 6.525, "b": 7.412, "c": 6.172, "beta": 109.32}, "sites": [["K", "2e", 0, 0.1205, 0.25], ["K", "2e", 0, 0.6302, 0.25], ["K", "2f", 0.5, 0.3858, 0.25], ["Am", "2f", 0.5, 0.886, 0.25], ["O", "4g", 0.2937, 0.3102, 0.5619], ["O", "4g", 0.3174, 0.09, 0.0062]], "relaxed_in": "r²SCAN", "starting_structure": "a guess, made by putting other elements into another crystal's structure, with its cell estimated from like compounds, by learned potentials and a fit to DFT's volumes"}, "ground_state": {"method": "r²SCAN", "program": "our DFT code", "energy_above_hull_meV_per_atom": 0, "band_gap_eV": 0.51, "band_gap_with_spin_orbit_eV": 0.51, "magnetic_order": "ferromagnetic", "kind_of_order_is_decided_in_this_method": false}, "notes_on_the_results": {"notes": ["Both edges belong to the majority spin.", "HSE06 with spin–orbit coupling isn't set up here for magnets. The change that the coupling makes in r²SCAN would leave a gap of 2.07 eV, but what it does to this partly filled shell there needn't hold in HSE06.", "The remaining notes are on the crystal's structure and ground state.", "The ground state's moments on americium are the spins alone, without the orbital moments that spin–orbit coupling brings. The real moments on americium, and their order, may be quite different, or they may vanish.", "The magnetic order is undecided, since the lowest states are too close to rank with confidence."]}, "run_times": {"this_property": ["Our DFT code, HSE06 single point with band energies (16 atoms, 36 k-points, bands at 7 k-points, spin-polarised): 7.6 min on 16 vCPUs (Intel Xeon).", "Our DFT code, PBEsol+U single point, 2 runs (16 atoms, 8 k-points, spin-polarised): 30 to 37 s each on 4 vCPUs (Intel Xeon).", "Our DFT code, PBEsol+U search for the lowest filling of the orbitals (16 atoms, 8 k-points, spin-polarised, light settings): 78 s on 4 vCPUs (Intel Xeon).", "Our DFT code, HSE06 single point (16 atoms, 36 k-points, spin-polarised): 2.8 min on 16 vCPUs (Intel Xeon).", "Together these used 2.9 vCPU-hours."]}}